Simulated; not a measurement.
{"formula": "InGa3N4", "space_group": "P-43m", "property": "self-trapping of a carrier as a small polaron", "of": {"carrier": "electron"}, "method": {"name": "r²SCAN supercell at one k-point, searched from several distortions in PBEsol, with the carrier's self-interaction avoided by taking its energy from an orbital of the distorted, neutral cell and its forces from a run with a twentieth of it", "program": "VASP 6.6.1, with our DFT code for the permittivities", "known_error": "In 34 cases in oxides and halides, of which only three were free holes, it agreed with measurement on whether a carrier traps itself."}, "notes": ["A starting distortion around a single atom was calculated for Ga, and for no other element.", "The remaining notes are on the crystal's structure and ground state.", "The gap in r²SCAN is typically 20 to 30% too narrow, by our tests."], "structure": {"cell": {"a": 4.623}, "sites": [["In", "1a", 0, 0, 0], ["Ga", "3c", 0, 0.5, 0.5], ["N", "4e", 0.2645, 0.2645, 0.2645]], "relaxed_in": "r²SCAN", "starting_structure": "a calculated one from the Alexandria database"}, "values": {"trapping_energy_eV": 0.0}, "ground_state": {"method": "r²SCAN", "program": "our DFT code", "energy_above_hull_meV_per_atom": 55, "magnetic_order": "none"}, "notes_on_the_results": {"notes": ["The supercell has 72 atoms, and its images lie 10.3 Å apart. In that cell, at one mean-value k-point, away from Γ, VASP relaxed two starting distortions with PBEsol, in which none bound the electron, and then the likeliest of them with r²SCAN. In r²SCAN, at that k-point, the undistorted cell's lowest empty orbital is 65% on N, 27% on Ga and 9% on In, counting only what lies within spheres about the atoms, which would miss much of it if it is s-like.", "No self-trapped electron was found. From the likeliest starting structure it spread too far to count as localised in both functionals, even when the forces that it exerts on the atoms were artificially increased. So the trapping energy is given as 0. A large polaron, wider than the cell, isn't ruled out."]}, "run_times": {"this_property": ["Our DFT code, r²SCAN single point (8 atoms, 5×5×5 k-mesh): 5 s on 4 vCPUs (Intel Xeon Platinum 8375C).", "Our DFT code, r²SCAN DFPT Γ-point phonons, permittivity and Born charges with their ground state (8 atoms, 256 k-points, further k-points of its own for the field's response): 55 s on 4 vCPUs (Intel Xeon 6975P-C)."]}}